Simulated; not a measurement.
{"formula": "CaNiH3BP2O10", "space_group": "C2/c", "property": "electronic permittivity and Born charges", "method": {"name": "HSE06 perturbation theory, with the ions held, on the structure from r²SCAN+U (U = 2.4 eV on Ni), in its magnetic order", "program": "dft", "known_error": "In our tests of HSE06 on 15 magnetic insulators, beside four in which it gave no value or didn't finish, the electronic permittivity was typically 6% from the measured one, and no crystal's mean error was much over 10%, except in two compounds of Eu, whose values were 20 and 51% too high, but no tested crystal was molecular or hydrogen-bonded."}, "notes": ["The indices and the reflectance, at normal incidence, hold well below the gap and above the vibrations, and the polarisability is by Clausius and Mossotti's relation. A single permittivity is a mean over directions, and the single index and the reflectance follow from the mean electronic permittivity. The principal indices are listed lowest first, and the birefringence is their spread.", "Tensors have x along a and y in the plane of a and b, and a Born tensor is that of the atom at its site's listed position, with a row for each direction of the field. An element's sites are numbered in the structure's order.", "The remaining notes are on the crystal's structure and ground state.", "In our tests on oxides of divalent Mn or Ni, the gap in r²SCAN with a U was mostly too narrow, by up to 1.8 eV.", "r²SCAN+U can choose the wrong magnetic order, or give one to a crystal that really has none."], "caution": "Some of these results are doubtful; see the notes after them.", "structure": {"cell": {"a": 10.275, "b": 8.308, "c": 9.156, "beta": 116.02}, "sites": [["Ca", "4e", 0, 0.1262, 0.25], ["Ni", "4c", 0.25, 0.25, 0], ["H", "4d", 0.25, 0.25, 0.5], ["H", "8f", 0.0149, 0.3253, 0.5828], ["B", "4e", 0, 0.5254, 0.25], ["P", "8f", 0.2168, 0.0664, 0.673], ["O", "8f", 0.0589, 0.3831, 0.8998], ["O", "8f", 0.1153, 0.4124, 0.2558], ["O", "8f", 0.1573, 0.1902, 0.5291], ["O", "8f", 0.1625, 0.1039, 0.7985], ["O", "8f", 0.1645, 0.1032, 0.1134]], "relaxed_in": "r²SCAN+U (U = 2.4 eV on Ni)", "starting_structure": "a measured one from the Crystallography Open Database"}, "values": {"electronic_permittivity": 2.7, "refractive_index": 1.64, "principal_refractive_indices": [1.621, 1.64, 1.664], "birefringence": 0.043, "reflectance_below_the_gap": 0.059, "electronic_polarisability_Å3_per_formula_unit": 15.1, "electronic_permittivity_tensor": [[2.75, 0, -0.05], [0, 2.69, 0], [-0.05, 0, 2.65]], "born_charges_e": [{"site": "Ca", "mean": 2.48, "tensor": [[2.67, 0, 0.02], [0, 2.37, 0], [0, 0, 2.39]]}, {"site": "Ni", "mean": 2.17, "tensor": [[1.87, -0.16, -0.09], [0.14, 2.24, -0.05], [0.05, -0.04, 2.39]]}, {"site": "H1", "mean": 1.06, "tensor": [[1.75, 0.78, -0.4], [1.22, 0.93, -0.35], [-0.84, -0.43, 0.51]]}, {"site": "H2", "mean": 0.52, "tensor": [[0.6, -0.16, -0.08], [-0.15, 0.53, 0.01], [-0.08, 0.02, 0.43]]}, {"site": "B", "mean": 2.52, "tensor": [[2.71, 0, 0.3], [0, 2.45, 0], [0.34, 0, 2.42]]}, {"site": "P", "mean": 3.49, "tensor": [[3.51, 0.1, -0.17], [-0.07, 3.49, -0.09], [-0.18, -0.04, 3.46]]}, {"site": "O1", "mean": -1.31, "tensor": [[-1.18, 0.12, -0.13], [0.06, -1.24, 0.48], [-0.11, 0.44, -1.51]]}, {"site": "O2", "mean": -1.73, "tensor": [[-2.61, 0.3, -0.45], [0.36, -1.47, 0.05], [-0.53, 0.05, -1.12]]}, {"site": "O3", "mean": -1.84, "tensor": [[-1.79, -0.31, 0.19], [-0.53, -1.77, 0.65], [0.41, 0.66, -1.97]]}, {"site": "O4", "mean": -1.63, "tensor": [[-1.6, 0.03, 0.54], [0.01, -1.43, -0.41], [0.51, -0.37, -1.84]]}, {"site": "O5", "mean": -1.63, "tensor": [[-1.45, 0.05, 0.18], [-0.03, -2.1, 0.39], [0.2, 0.43, -1.32]]}]}, "ground_state": {"method": "r²SCAN+U", "program": "dft", "energy_above_hull_meV_per_atom": 0, "magnetic_order": "antiferromagnetic"}, "notes_on_the_results": {"notes": ["The structure's stability wasn't tested in HSE06. In r²SCAN+U a vibration at Γ is imaginary, at 549i cm⁻¹."]}, "run_times": {"this_property": ["HSE06 single point (36 atoms, 9 k-points, spin-polarised): 34 s on 16 vCPUs (AMD EPYC).", "HSE06 DFPT permittivity and Born charges with their ground state (36 atoms, 9 k-points, further k-points of its own for the field's response, spin-polarised): 4.2 min on 32 vCPUs (AMD EPYC).", "Together these used 2.4 vCPU-hours."]}}